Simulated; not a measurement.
{"formula": "BaCaO2", "space_group": "Pnma", "property": "phonon spectrum", "method": {"name": "harmonic phonons by finite displacements in r²SCAN", "program": "The DFT code for the forces and phonopy 4.13 for the interpolation, with our own scripts for the force constants and sums", "known_error": "In our tests of r²SCAN on insulators without moments, the highest optical frequency at Γ, without any longitudinal shift, was typically 1.3% from the measured one (91 crystals) and the entropy at 298 K 1.2% (62), with nine in ten within about 6 and 4%, but one soft polar mode was 30% too low."}, "notes": ["The force constants are from frozen waves at 12 distinct wavevectors, on a superlattice that is at least 12 Å across.", "The LO–TO splitting is from Born charges and ε∞ found by perturbation theory with r²SCAN.", "The optical frequencies at Γ are without the shift of the longitudinal modes.", "The sums over the modes are given whether or not the crystal survives to each temperature, and leave out anharmonicity and thermal expansion.", "An instability between the calculated wavevectors could be missed, as could a weak one to a uniform strain.", "The Debye temperature is that of a Debye spectrum with the same mean frequency, and can lie far from the usual one, which rests on the sound waves.", "The dispersion's lines are in the reciprocal axes of the conventional cell, and run from Γ up to the wave that doubles the primitive cell. A point with * is interpolated, which is least sure for the lowest branches, and can make a real mode imaginary. At ζ = 0 the longitudinal modes have their shift for that direction.", "Wavevectors q are in the reciprocal axes of the conventional cell.", "The remaining notes are on the crystal's structure and ground state.", "The gap in r²SCAN is typically 20 to 30% too narrow, by our tests."], "structure": {"cell": {"a": 6.256, "b": 3.713, "c": 12.127}, "sites": [["Ba", "4c", 0.0896, 0.25, 0.1421], ["Ca", "4c", 0.413, 0.25, 0.8926], ["O", "4c", 0.1561, 0.25, 0.752], ["O", "4c", 0.2158, 0.25, 0.4817]], "relaxed_in": "r²SCAN", "starting_structure": "a calculated one from the Materials Project"}, "values": {"has_imaginary_modes": false, "highest_frequency_cm-1": 507, "optical_frequencies_at_gamma_cm-1": [50, 61, 63, 67, 81, 88, 96, 98, 108, 110, 111, 136, 159, 165, 170, 173, 180, 183, 185, 185, 190, 195, 208, 217, 222, 246, 256, 266, 292, 296, 316, 333, 334, 342, 350, 351, 354, 356, 359, 361, 422, 449, 462, 469, 502], "highest_longitudinal_frequency_at_gamma_cm-1": 507, "frequencies_at_zone_boundary_cm-1": {"q = (0, 0, 1/2)": [31, 31, 39, 39, 66, 66, 72, 72, 92, 92, 102, 102, 106, 106, 164, 164, 166, 166, 166, 166, 178, 178, 193, 193, 200, 200, 233, 233, 246, 246, 299, 299, 306, 306, 345, 345, 349, 349, 351, 351, 355, 355, 436, 436, 462, 462, 505, 505], "q = (1/2, 0, 0)": [53, 53, 63, 63, 68, 68, 90, 90, 106, 106, 110, 110, 129, 129, 151, 151, 159, 159, 168, 168, 178, 178, 201, 201, 208, 208, 238, 238, 254, 254, 296, 296, 319, 319, 326, 326, 351, 351, 354, 354, 382, 382, 430, 430, 447, 447, 487, 487], "q = (1/2, 0, 1/2)": [57, 57, 59, 59, 74, 74, 85, 85, 106, 106, 110, 110, 122, 122, 150, 150, 158, 158, 178, 178, 183, 183, 201, 201, 201, 201, 234, 234, 264, 264, 286, 286, 321, 321, 322, 322, 351, 351, 354, 354, 398, 398, 408, 408, 463, 463, 479, 479], "q = (0, 1/2, 1/2)": [81, 81, 82, 82, 93, 93, 103, 103, 120, 120, 135, 135, 171, 171, 171, 171, 200, 200, 217, 217, 222, 222, 232, 232, 240, 240, 245, 245, 270, 270, 290, 290, 296, 296, 316, 316, 317, 317, 344, 344, 353, 353, 397, 397, 410, 410, 470, 470], "q = (0, 1/2, 0)": [82, 82, 85, 85, 92, 92, 100, 100, 122, 122, 136, 136, 162, 162, 173, 173, 196, 196, 219, 219, 231, 231, 233, 233, 240, 240, 245, 245, 270, 270, 282, 282, 300, 300, 312, 312, 320, 320, 344, 344, 366, 366, 372, 372, 426, 426, 467, 467], "q = (1/2, 1/2, 0)": [82, 82, 82, 82, 88, 88, 88, 88, 118, 118, 118, 118, 164, 164, 164, 164, 212, 212, 212, 212, 229, 229, 229, 229, 270, 270, 270, 270, 278, 278, 278, 278, 310, 310, 310, 310, 329, 329, 329, 329, 363, 363, 363, 363, 445, 445, 445, 445], "q = (1/2, 1/2, 1/2)": [83, 83, 83, 83, 88, 88, 88, 88, 117, 117, 117, 117, 164, 164, 164, 164, 209, 209, 209, 209, 237, 237, 237, 237, 259, 259, 259, 259, 283, 283, 283, 283, 308, 308, 308, 308, 331, 331, 331, 331, 363, 363, 363, 363, 445, 445, 445, 445]}, "dispersion_cm-1": {"(ζ, 0, 0)": {"ζ = 0": [0, 0, 0, 50, 61, 63, 67, 81, 89, 96, 98, 108, 110, 111, 137, 165, 170, 173, 180, 183, 185, 185, 190, 191, 195, 217, 222, 234, 246, 256, 266, 296, 316, 322, 333, 334, 350, 351, 354, 356, 359, 361, 422, 449, 462, 467, 502, 503], "ζ = 1/4*": [32, 38, 55, 63, 64, 73, 78, 83, 92, 101, 102, 109, 110, 119, 142, 154, 164, 172, 178, 181, 183, 184, 194, 195, 200, 218, 229, 240, 242, 263, 271, 300, 317, 319, 328, 333, 350, 351, 354, 355, 359, 382, 413, 450, 457, 463, 485, 499], "ζ = 1/2": [53, 53, 63, 63, 68, 68, 90, 90, 106, 106, 110, 110, 129, 129, 151, 151, 159, 159, 168, 168, 178, 178, 201, 201, 208, 208, 238, 238, 254, 254, 296, 296, 319, 319, 326, 326, 351, 351, 354, 354, 382, 382, 430, 430, 447, 447, 487, 487]}, "(0, ζ, 0)": {"ζ = 0": [0, 0, 0, 50, 61, 63, 67, 81, 89, 96, 98, 108, 110, 130, 137, 159, 165, 170, 173, 180, 183, 185, 185, 195, 208, 217, 222, 246, 250, 256, 266, 292, 296, 316, 333, 334, 342, 351, 354, 356, 359, 361, 422, 449, 462, 469, 502, 502], "ζ = 1/4": [54, 56, 72, 85, 89, 90, 98, 98, 100, 102, 104, 110, 133, 161, 168, 169, 175, 183, 189, 199, 201, 210, 223, 224, 226, 243, 243, 255, 262, 263, 263, 283, 300, 306, 307, 317, 342, 347, 351, 353, 356, 363, 378, 405, 429, 461, 485, 494], "ζ = 1/2": [82, 82, 85, 85, 92, 92, 100, 100, 122, 122, 136, 136, 162, 162, 173, 173, 196, 196, 219, 219, 231, 231, 233, 233, 240, 240, 245, 245, 270, 270, 282, 282, 300, 300, 312, 312, 320, 320, 344, 344, 366, 366, 372, 372, 426, 426, 467, 467]}, "(0, 0, ζ)": {"ζ = 0": [0, 0, 0, 50, 61, 63, 67, 81, 89, 96, 98, 108, 110, 111, 158, 159, 165, 170, 173, 180, 183, 185, 187, 190, 195, 208, 217, 222, 246, 256, 292, 296, 306, 316, 334, 342, 350, 351, 354, 356, 359, 361, 421, 449, 453, 469, 502, 507], "ζ = 1/4*": [15, 20, 38, 44, 54, 64, 67, 85, 93, 93, 96, 104, 109, 109, 160, 160, 166, 168, 173, 175, 176, 181, 191, 193, 195, 205, 225, 228, 244, 253, 294, 299, 304, 313, 337, 344, 350, 351, 354, 355, 355, 356, 426, 445, 456, 467, 503, 506], "ζ = 1/2": [31, 31, 39, 39, 66, 66, 72, 72, 92, 92, 102, 102, 106, 106, 164, 164, 166, 166, 166, 166, 178, 178, 193, 193, 200, 200, 233, 233, 246, 246, 299, 299, 306, 306, 345, 345, 349, 349, 351, 351, 355, 355, 436, 436, 462, 462, 505, 505]}}, "density_of_states": {"bin_width_cm-1": 40, "percent_of_modes": [0, 7, 17, 6, 11, 13, 9, 11, 11, 5, 3, 5, 2]}, "mean_frequency_cm-1": 236, "mean_frequency_by_element_cm-1": {"Ba": 101, "Ca": 243, "O": 300}, "debye_temperature_of_the_mean_frequency_K": 453, "widest_gap_cm-1": 0, "zero_point_energy_meV_per_atom": 43.9, "vibrational_free_energy_meV_per_atom": {"50 K": 44, "100 K": 41, "200 K": 27, "298 K": 3, "600 K": -110, "1000 K": -317}, "vibrational_entropy_J_per_K_mol_atoms": {"50 K": 2.4, "100 K": 8.0, "200 K": 18.8, "298 K": 27.1, "600 K": 43.4, "1000 K": 55.9}, "isochoric_heat_capacity_J_per_K_mol_atoms": {"50 K": 4.9, "100 K": 11.7, "200 K": 19.3, "298 K": 22.0, "600 K": 24.1, "1000 K": 24.6}, "isochoric_specific_heat_at_298_K_J_per_g_K": 0.42, "mean_on_site_force_constant_N_per_m": {"Ba": 98, "Ca": 157, "O": 95}, "rms_displacement_along_one_axis_at_298_K_Å": {"Ba": 0.088, "Ca": 0.08, "O": 0.098}, "rms_displacement_along_one_axis_at_0_K_Å": {"Ba": 0.037, "Ca": 0.045, "O": 0.064}, "rms_displacement_by_axis_at_298_K_Å": {"Ba": {"a": 0.086, "b": 0.09, "c": 0.088}, "Ca": {"a": 0.079, "b": 0.083, "c": 0.077}, "O": {"a": 0.093, "b": 0.106, "c": 0.095}}}, "ground_state": {"method": "r²SCAN", "program": "dft", "energy_above_hull_meV_per_atom": 59, "magnetic_order": "none"}, "notes_on_the_results": {"notes": ["The zone's boundary is listed only where a wave doubles the cell. The softest mode there has 71% of its kinetic energy on Ba, 16% on Ca and 14% on O, and moves the atoms mostly along b.", "The spectrum has no gap wider than 6 cm⁻¹."]}, "run_times": {"this_property": ["r²SCAN single point, 17 runs (16 atoms, 64 k-points): 15 to 34 s each on 4 vCPUs (AMD EPYC), summing to 7.1 min.", "r²SCAN single point, 48 runs (32 atoms, 32 k-points): 12 to 30 s each on 16 vCPUs, summing to 14 min.", "r²SCAN single point, 24 runs (64 atoms, 16 k-points): 16 to 73 s each on 16 vCPUs, summing to 11 min.", "r²SCAN DFPT permittivity and Born charges with their ground state (16 atoms, 30 k-points, further k-points of its own for the field's response): 13 s on 16 vCPUs (AMD EPYC).", "phonopy, phonon spectrum and thermal properties from given force constants (16 atoms): 3 s on 4 vCPUs (AMD EPYC).", "phonopy, phonon density of states from given force constants (16 atoms): 2 s on 4 vCPUs (AMD EPYC).", "phonopy, phonon dispersion from given force constants (16 atoms): 2 s on 4 vCPUs (AMD EPYC).", "Together these used 7.3 vCPU-hours."]}}